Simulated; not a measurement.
{"fragment": "MoOCl4", "formula": "MoOCl4", "covered_by": "B*, 18 in the cell, or 16.2 a nm²", "face": "Mo(321)", "about": "Part of a network of reactions for the thermal atomic layer deposition of Mo on itself. The slab was cut from the crystal at rev-vdW-DF2's lattice (a = 3.149 Å), and is 8.2 Å thick, with its lowest 45% of atoms held. It has narrow (110) terraces, between close-packed steps. In rev-vdW-DF2's tests of this slab with Cl, CO and an adatom, a finer k-mesh than the energies' moved an energy of adsorption by up to 0.02 eV (0.9%), a wider cell (where the site was the same) by 0.010 eV (0.5%), and more held layers by 0.007 eV (0.4%), where the percentages are of those energies' mean size.", "method": "Plane-wave PAW DFT in our DFT code. rev-vdW-DF2 made the structures and vibrations, from starts that learned potentials proposed, and r²SCAN+rVV10, optB88-vdW and RPBE are single points on those structures. optB88-vdW is close kin to rev-vdW-DF2, so their agreement shows little. RPBE has no dispersion, so it binds large fragments too weakly, to the slab and to each other. A star marks what is adsorbed. Energies are electronic, with no zero-point energy unless they say so. PET-MAD ran with D3 dispersion. The slab is Mo66, with its lowest 30 atoms held, in a cell of 1.11 nm² by 27.5 Å, with a dipole correction. Its k-mesh is 2×2 shifted for structures and 3×3 for energies, which are extrapolated from a Gaussian smearing of 0.2 eV. Each energy had a search for lower electronic states. rev-vdW-DF2's also tested for a magnet, and the other methods have spin only where it found one. In a bond or a structure the slab's atoms are marked (s) and the layer's (l), and z is from the slab's highest atom under the layer alone. Atoms count as bonded within 1.22 times the sum of their covalent radii plus 0.1 Å, and hollows of different stacking aren't told apart. Wavenumbers are with the slab held still, so by the reduced mass the stretch of a bond to one of its atoms is too low, by up to about half where that atom is much the lighter. The layer is held still too, so the stretch of a heavy atom's bond to one of its light atoms can be several times too low. The layer serves as the surface. Its atoms stay near their places in the lowest arrangement found in which all touch the slab, and none of the slab's moves by over about 1.8 Å. Each energy is taken against that layer alone. Whatever the equation names is added to the whole layer. Whether such a layer would form, or last at a process's temperature, isn't tested here.", "the_layer_alone_in_rev-vdW-DF2": {"copies_by_their_bonds": {"B to 3 Mo": 10, "B to 4 Mo": 6, "B to 5 Mo": 2}, "contacts_of_bonding_length_between_copies": {"B–B": 26}, "it_rebuilds_the_face": "It moves atoms of the slab by up to about 1.2 Å."}, "known_errors": ["Against 9 binding energies of H, O and small molecules on Ru, Rh and Ir, derived from measurements, the mean absolute error was 0.33 eV (29% of the mean size) in rev-vdW-DF2, 0.49 (43%) in r²SCAN+rVV10, 0.33 (29%) in optB88-vdW and 0.29 (25%) in RPBE. In rev-vdW-DF2, all of them were too strong. RPBE's error is mostly that of NH₃ and two alkanes, which it binds too weakly or not at all. In rev-vdW-DF2, 7 differences between them of over 0.2 eV (0.61 on average) were 25% off, and 100% had the right sign. So rev-vdW-DF2 missed our pass mark (0.2 eV and 25%, with differences under 50% off and 85% right in sign). Trends between faces are barely tested. No measured case had a halogen, a precursor or a large ligand, or was on Mo or a compound.", "In all 26 whole reactions that were checked against tabulated enthalpies (of metal halides, carbonyls and RuO₄), all four methods put the way from the gaseous precursor to the film too far uphill, by a mean 1.6 to 1.9 eV a molecule (47% to 57% of the mean size). Their spread doesn't show this error, and how it's shared among the steps is unknown.", "That check is of clean faces. Among spectators only two values were checked, water's binding among O on Ru and CO's barrier to burning among O on Rh (with 0.44 of a layer, against the measured 0.5), and the mean absolute error was 0.18 eV (20% of the mean size) in rev-vdW-DF2, 0.33 (37%) in r²SCAN+rVV10, 0.18 (21%) in optB88-vdW and 0.27 (30%) in RPBE. These are too few for a pass.", "A lower arrangement may exist. A fragment that is no step's reactant has seldom had such a start.", "Of 161 random states and tops on covered faces, a search twice as long from another seed found one lower by over 0.1 eV for 29 (18%), by 1.12 eV at most, and only a higher one for 25. It found one for 1 of the 2 that had none.", "In 14 random cases with no spin in the narrower cells, VASP's r²SCAN+rVV10 gave the saddles' heights over their two ends within 0.008 eV of this program's on average (1.0% of their mean size), and 0.04 eV at worst."], "search": "The learned potential PET-MAD relaxed 112 starts, and then 96 changes to the lowest. The starts brought the free molecule down onto the layer, and as that could bond its centre to the surface, 72 more were docked. Another learned potential relaxed the lowest again, with more starts. DFT relaxed 2 of the proposed structures.", "reaction": "MoOCl4(g) → MoOCl4*", "its_energy_eV": {"covered": {"rev-vdW-DF2": -3.86, "r²SCAN+rVV10": -4.0, "optB88-vdW": -3.85, "RPBE": -2.04, "range": "1.96 eV, 57% of their mean size (0.15 eV without RPBE)", "signs": "agree"}, "clean": {"rev-vdW-DF2": -6.87, "r²SCAN+rVV10": -7.59, "optB88-vdW": -6.79, "RPBE": -4.65}}, "rise_from_the_clean_face_eV": {"rev-vdW-DF2": 3.01, "r²SCAN+rVV10": 3.59, "optB88-vdW": 2.94, "RPBE": 2.61, "range": "0.98 eV, 32% of their mean size (0.65 eV without RPBE)", "signs": "agree"}, "in_rev-vdW-DF2": {"bonded": "Mo to 2 B and 2 Mo; Cl to 1 B; Cl to 1 Mo (×2); O to 1 B", "bonded_on_the_clean_face": "Mo to 4 Mo; Cl to 2 Mo (×3); O to 3 Mo", "bonds_to_the_slab_Å": {"Mo1–B(l)": [2.17, 2.66], "Mo1–Mo(s)": [2.85, 3.4], "Cl2–B(l)": [1.89], "Cl3–Mo(s)": [2.54], "Cl5–Mo(s)": [2.39], "O6–B(l)": [1.4]}, "own_bonds_Å": {"Mo1–Cl2": 2.81, "Mo1–Cl3": 2.35, "Mo1–Cl4": 2.33, "Mo1–Cl5": 2.5, "Mo1–O6": 1.88}, "bader_charge_e": -1.57, "bader_charges_e": {"Mo1": 1.65, "Cl2": -0.54, "Cl3": -0.48, "Cl4": -0.47, "Cl5": -0.5, "O6": -1.22}, "work_function_eV": {"the_layer_alone": 5.0, "with_it": 5.77}, "structure_Å": "Mo1 0.00 0.00 2.12; Cl2 1.40 -2.39 2.58; Cl3 -1.45 1.84 2.02; Cl4 -0.28 -0.21 4.42; Cl5 2.05 1.30 2.73; O6 -1.37 -1.24 1.73; Mo(s) -0.74 2.16 -0.40; Mo(s) 1.90 1.19 0.35; B(l) 0.12 0.14 -0.53; B(l) 1.09 -0.83 0.44; B(l) 1.46 -2.51 0.70; B(l) -1.75 -1.79 0.51"}, "doubts": ["Some of these results are doubtful; see the notes after them."], "notes_on_the_results": {"doubts": ["On PET-MAD 16 of 112 starts of MoOCl4* broke up, so it may split as it lands. Its state is only the lowest that stayed whole.", "On PET-MAD 50 of 64 starts of MoOCl4* on the clean face broke up, so it may split as it lands. Its state is only the lowest that stayed whole."]}, "run_times": ["a search for a fragment's layers with the learned potential PET-MAD (92 atoms): 2,033 s on 16 vCPUs (AMD EPYC).", "anneals by molecular dynamics, and relaxations with a learned potential, and not DFT (84 atoms): 122 s on one shared H100.", "relaxations with a learned potential, and not DFT, 2 runs (84 to 90 atoms): 2 to 19 s each on one shared H100.", "rev-vdW-DF2 relaxation of a slab in our DFT code, 7 runs (84 to 90 atoms): 94 to 237 s each on 16 vCPUs (AMD EPYC, Intel Xeon).", "rev-vdW-DF2 single point on a slab in our DFT code, with a search for lower electronic states, 4 runs (84 to 90 atoms): 67 to 704 s each on 16 vCPUs (Intel Xeon).", "a search for a fragment's poses with the learned potential PET-MAD (90 atoms): 1,450 s on 16 vCPUs (Intel Xeon).", "r²SCAN+rVV10 single point on a slab in our DFT code, with a search for lower electronic states, 2 runs (84 to 90 atoms): 250 to 519 s each on 16 vCPUs (AMD EPYC, Intel Xeon).", "optB88-vdW single point on a slab in our DFT code, with a search for lower electronic states, 2 runs (84 to 90 atoms): 102 to 162 s each on 16 vCPUs (AMD EPYC, Intel Xeon).", "RPBE single point on a slab in our DFT code, with a search for lower electronic states, 2 runs (84 to 90 atoms): 118 to 137 s each on 16 vCPUs (Intel Xeon).", "rev-vdW-DF2 force constants of an adsorbate by finite differences in our DFT code (90 atoms): 760 s on 16 vCPUs (AMD EPYC)."]}